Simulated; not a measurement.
{"formula": "Li2UO4", "space_group": "Pnma", "property": "orbital make-up of the electronic states", "method": {"name": "r²SCAN, with Löwdin's projections of the states", "program": "our DFT code", "known_error": "In our tests on 61 crystals, our DFT code and VASP agreed within 0.05 eV on a centre and 1 point on a share nine times in ten, but another choice of orbitals often changes a share by 10 to 60% of itself, and typically moves a centre by 0.1 eV, or by 0.3 for an early metal's d and 0.7 for a metal's p."}, "notes": ["Our DFT code projects the states on free atoms' orbitals, made orthogonal by Löwdin's method, and our own script averages over energy, so counts and shares are approximate.", "A shell's centre is the mean energy of the middle 80% of its filled states, over all its element's atoms, and its marks are the means around their 10% and 90% points. Its count includes its share of the bonds, so a formally empty shell has one too.", "What a shell has below the lowest energy that is counted, as in the 2s bands of N, O and F, is left out, so its count can be short.", "Energies are from the valence-band top, and states are counted down to −12 eV. A shell may have gaps between its marks, so its centre is a mean and needn't be a level. Weight in a distant band can pull a mark far out, and the centre too.", "In reality the 5f states of U are much changed by spin–orbit coupling and by correlation, which are left out, so their figures are only a rough guide.", "The shares of the highest filled and the lowest empty state are means over any states that are degenerate with them. Those within 0.3 eV can differ, since a flatter band nearby can outweigh that state.", "The rest of the states lies in shells that aren't named, such as most elements' outer s, or in no orbital, as between the atoms. Most metals' empty p shells aren't projected on, so their neighbours' counts and shares take in part of that weight.", "The d shell of U is wide enough to take in part of the neighbours' states, so its weight in the filled states can be too high.", "The remaining notes are on the crystal's structure and ground state.", "Where empty 5f levels set the gap, that in r²SCAN can be far narrower than a hybrid functional's, and we haven't tested it against measurement.", "With spin–orbit coupling a gap in r²SCAN is usually too narrow, so it needn't be nearer the real one than the gap without."], "structure": {"cell": {"a": 10.513, "b": 6.061, "c": 5.11}, "sites": [["Li", "4a", 0, 0, 0], ["Li", "4c", 0.0746, 0.25, 0.4566], ["U", "4c", 0.262, 0.25, 0.0114], ["O", "4c", 0.1033, 0.25, 0.8212], ["O", "4c", 0.413, 0.25, 0.2201], ["O", "8d", 0.1636, 0.0142, 0.2653]], "relaxed_in": "r²SCAN", "starting_structure": "a measured one from the Crystallography Open Database"}, "values": {"filled_shells": {"U 6d": {"electrons_per_atom": 1.7, "centre_eV": -3.22, "lower_mark_eV": -4.0, "upper_mark_eV": -1.8}, "U 5f": {"electrons_per_atom": 2.5, "centre_eV": -1.76, "lower_mark_eV": -2.9, "upper_mark_eV": -0.4}, "O 2p": {"electrons_per_atom": 4.7, "centre_eV": -2.06, "lower_mark_eV": -3.7, "upper_mark_eV": -0.5}}, "shares_within_0.3_eV_of_the_valence_band_top_percent": {"O 2p": 79, "U 5f": 12, "the rest": 8}, "shares_within_0.3_eV_of_the_conduction_band_bottom_percent": {"U 5f": 99, "O 2p": 1}, "shares_of_the_highest_filled_state_percent": {"O 2p": 81, "U 5f": 11, "the rest": 9}, "shares_of_the_lowest_empty_state_percent": {"U 5f": 99}}, "ground_state": {"method": "r²SCAN", "program": "our DFT code", "energy_above_hull_meV_per_atom": 0, "magnetic_order": "none"}, "run_times": {"this_property": ["Our DFT code, r²SCAN single point with density of states (28 atoms, 60 k-points, 594-point k-mesh for the density of states): 40 s on 16 vCPUs (AMD EPYC)."]}}